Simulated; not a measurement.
{"formula": "Sc8RuBi2", "space_group": "Immm", "property": "altermagnetism and spin splitting", "method": {"name": "r²SCAN", "program": "dft", "known_error": "Its classing of a given order agreed with a second analysis for all 137 antiferromagnets in our tests, so it is as sure as the calculated order and structure."}, "notes": ["The values leave out spin–orbit coupling."], "caution": "The crystal's structure or ground state is in some doubt; see the notes after the results.", "values": {"is_altermagnet": false, "largest_spin_moment_within_a_sphere_μB": 0.53}, "structure": {"cell": {"a": 5.132, "b": 6.668, "c": 14.69}, "sites": [["Sc", "4g", 0, 0.2447, 0], ["Sc", "4i", 0, 0, 0.1805], ["Sc", "8l", 0, 0.2358, 0.3776], ["Ru", "2b", 0, 0.5, 0.5], ["Bi", "4j", 0.5, 0, 0.3125]], "relaxed_in": "r²SCAN", "starting_structure": "a calculated one from the Alexandria database"}, "ground_state": {"method": "r²SCAN", "program": "dft", "energy_above_hull_meV_per_atom": 117, "magnetic_order": "antiferromagnetic"}, "notes_on_the_results": {"notes": ["In the calculated order, spins are opposed in half of the Sc2–Sc2 pairs at 4.68 Å and in all at 5.13 Å. An element's sites are numbered as they come in the structure. The real crystal's pattern can be another.", "It isn't an altermagnet, since a translation takes one spin's atoms to the other's, which makes the two spins' bands the same at every k-point. None of the orders that were searched is one.", "The remaining notes are on the crystal's structure and ground state.", "Only some starts reach its moments, and DFT often gives such a metal moments that the real one lacks, so this one's may not be real.", "In its magnetic order, a distortion shifts atoms by up to 0.01 Å, which is averaged out in the structure that is given."]}}